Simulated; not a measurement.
{"formula": "V6P2N", "space_group": "C2/m", "property": "orbital make-up of the electronic states", "method": {"name": "r²SCAN, with Löwdin's projections of the states", "program": "our DFT code", "known_error": "In our tests on 61 crystals, our DFT code and VASP agreed within 0.05 eV on a centre and 1 point on a share nine times in ten, but another choice of orbitals often changes a share by 10 to 60% of itself, and typically moves a centre by 0.1 eV, or by 0.3 for an early metal's d and 0.7 for a metal's p."}, "notes": ["Our DFT code projects the states on free atoms' orbitals, made orthogonal by Löwdin's method, and our own script averages over energy, so counts and shares are approximate.", "A shell's centre is the mean energy of the middle 80% of its filled states, over all its element's atoms, and its marks are the means around their 10% and 90% points. Its count includes its share of the bonds, so a formally empty shell has one too.", "What a shell has below the lowest energy that is counted, as in the 2s bands of N, O and F, is left out, so its count can be short.", "Energies are from the Fermi level, and states are counted down to −12 eV. A shell may have gaps between its marks, so its centre is a mean and needn't be a level. Weight in a distant band can pull a mark far out, and the centre too.", "Densities of states are of both spins, and are converged to about 5%, except beside narrow peaks and in dips. Those at the Fermi level are averaged over about 0.1 eV, so beside a steep edge they take in its tail.", "The rest of the states lies in shells that aren't named, such as most elements' outer s, or in no orbital, as between the atoms. Most metals' empty p shells aren't projected on, so their neighbours' counts and shares take in part of that weight."], "values": {"filled_shells": {"V 3d": {"electrons_per_atom": 3.9, "centre_eV": -2.27, "lower_mark_eV": -5.7, "upper_mark_eV": -0.5}, "P 3p": {"electrons_per_atom": 3.7, "centre_eV": -5.16, "lower_mark_eV": -7.0, "upper_mark_eV": -2.8}, "N 2p": {"electrons_per_atom": 4.1, "centre_eV": -6.29, "lower_mark_eV": -7.4, "upper_mark_eV": -4.4}}, "states_at_the_fermi_level_per_eV_per_atom": 0.57, "mean_states_per_eV_per_atom_in_ranges_from_the_fermi_level": {"−1.5 to 0 eV": 0.64, "−0.3 to 0 eV": 0.55, "0 to 0.3 eV": 0.69, "0 to 1.5 eV": 1.03}, "shares_at_the_fermi_level_percent": {"V 3d": 92, "P 3p": 2, "N 2p": 1, "the rest": 4}, "states_at_the_fermi_level_per_eV_per_atom_of_its_element": {"V 3d": 0.79, "P 3p": 0.055, "N 2p": 0.062}}, "structure": {"cell": {"a": 9.57, "b": 3.109, "c": 7.134, "beta": 90.58}, "sites": [["V", "4i", 0.0417, 0, 0.7215], ["V", "4i", 0.3539, 0, 0.5623], ["V", "4i", 0.3731, 0, 0.9515], ["P", "4i", 0.2599, 0, 0.2464], ["N", "2a", 0, 0, 0]], "relaxed_in": "r²SCAN", "starting_structure": "a calculated one from the Alexandria database"}, "ground_state": {"method": "r²SCAN", "program": "our DFT code", "energy_above_hull_meV_per_atom": 33, "magnetic_order": "none"}, "notes_on_the_results": {"notes": ["Within 1.5 eV of the Fermi level the density of states, per eV and atom and averaged over about 0.1 eV, is highest (1.49) at the upper end of that range. Within 1.5 eV of the Fermi level it is lowest (0.45) at −0.60 eV."]}, "run_times": {"this_property": ["Our DFT code, r²SCAN single point with density of states (9 atoms, 720 k-points, 4,356-point k-mesh for the density of states): 38 s on 16 vCPUs (AMD EPYC)."]}}